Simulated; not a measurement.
{"material": "amorphous C₅₄Si₄₆ at 2.598 g/cm³", "nominal_atomic_percent": {"C": 54.0, "Si": 46.0}, "how_its_cells_were_made": "Learned potentials (NEPs) cooled 6 melts of about 100 atoms (starting temperature 3700 to 4100 K) at 8.1 to 36 K/ps, at the stated density. Of several coolings of each, the amorphous one of lowest energy was annealed by the learned potential PET-MAD. The amorphous ones were 6 from the NEP fitted to PBEsol. VASP, in r²SCAN+rVV10 without spin, then relaxed each glass's atoms at 0 K. Springs hindered gas molecules from forming while it was hot. The density is an input. So fast a quench leaves far more dangling bonds than a real film has, and the composition may really crystallise or unmix.", "cell": "Number 1 of 6. One cell's values scatter about the glass's.", "atoms_in_the_cell": {"C": 54, "Si": 46}, "structure": {"method": "A learned potential's quench, last relaxed in r²SCAN+rVV10 by our DFT code.", "cubic_cell_side_angstrom": 10.744, "positions_angstrom": {"C": [[10.24, 2.24, 9.38], [5.73, 9.6, 7.66], [6.21, 8.3, 2.78], [9.99, 1.04, 3.67], [9.61, 8.42, 6.17], [3.53, 7.64, 3.87], [1.54, 6.85, 5.78], [3.4, 3.61, 9.46], [3.37, 7.14, 7.84], [0.68, 10.62, 10.67], [3.41, 8.51, 0.9], [2.71, 6.69, 9.14], [9.42, 4.0, 3.7], [10.52, 3.67, 6.82], [0.31, 5.51, 9.34], [2.59, 4.65, 3.55], [8.1, 5.68, 5.53], [0.94, 4.56, 6.48], [7.55, 0.14, 4.0], [9.23, 6.01, 1.3], [0.59, 5.92, 6.27], [6.07, 7.4, 9.65], [4.01, 0.52, 9.9], [4.68, 2.99, 4.5], [8.98, 2.85, 9.2], [8.49, 5.84, 8.08], [1.81, 1.27, 7.7], [2.1, 5.38, 0.82], [6.08, 3.47, 10.55], [8.83, 8.92, 9.2], [5.71, 5.32, 2.54], [5.28, 6.19, 10.31], [6.29, 8.82, 10.52], [5.35, 4.74, 7.25], [9.47, 0.61, 6.99], [7.5, 3.1, 6.48], [3.79, 2.74, 1.85], [6.98, 0.97, 9.03], [9.71, 9.1, 4.98], [7.84, 6.19, 4.27], [4.34, 10.4, 3.24], [4.6, 7.12, 5.02], [0.54, 7.97, 0.27], [0.78, 2.43, 1.86], [4.42, 1.76, 7.04], [9.05, 9.29, 1.74], [0.28, 6.84, 3.08], [8.79, 1.69, 1.15], [1.32, 9.77, 2.95], [2.42, 4.18, 6.56], [2.34, 1.56, 4.51], [3.17, 9.65, 5.93], [1.02, 9.01, 8.16], [8.1, 6.47, 0.58]], "Si": [[5.17, 0.63, 8.35], [5.09, 4.54, 9.21], [10.4, 8.66, 3.21], [9.52, 6.56, 6.54], [3.01, 2.79, 7.84], [3.91, 5.84, 6.55], [1.02, 0.96, 3.28], [6.07, 6.68, 3.71], [9.1, 0.19, 5.05], [2.87, 9.45, 4.09], [5.54, 3.01, 6.15], [6.29, 5.22, 0.84], [2.04, 6.43, 3.95], [2.16, 3.79, 1.93], [2.05, 4.98, 9.73], [9.79, 2.6, 2.67], [6.08, 9.85, 3.97], [0.41, 6.37, 1.16], [9.78, 4.55, 8.5], [0.97, 7.37, 9.31], [3.95, 1.51, 3.39], [1.82, 10.67, 9.1], [4.41, 8.61, 2.44], [8.0, 7.06, 9.45], [1.64, 9.27, 1.1], [5.06, 9.02, 5.92], [9.96, 9.26, 0.04], [0.07, 1.88, 7.56], [4.27, 2.45, 0.05], [4.5, 4.12, 3.03], [9.89, 9.5, 7.69], [8.1, 1.79, 7.72], [7.17, 4.98, 7.0], [7.39, 8.33, 1.35], [2.16, 8.34, 6.83], [4.44, 9.51, 10.44], [2.91, 0.75, 6.2], [9.0, 3.83, 5.46], [8.64, 0.29, 2.49], [4.77, 8.25, 8.56], [7.59, 2.29, 10.42], [7.15, 9.8, 9.08], [3.47, 6.72, 0.15], [9.38, 5.74, 3.17], [2.81, 3.38, 4.88], [10.65, 1.56, 0.39]]}}, "density": {"method": "It's an input.", "g_per_cm3": 2.6}, "pressure": {"method": "The static pressure at that density, in r²SCAN+rVV10 by our DFT code.", "known_error": "It was within 1.5 GPa of VASP's in 19 films. It depends on the quench, and isn't a prediction of a deposited film's stress.", "caution": "Some of these results are doubtful; see the notes after them.", "gpa": -12.0, "notes_on_the_results": {"caution": ["At this density the quenched network is strongly stretched, so the values below aren't those of a film that is free of stress."]}}, "thermal_conductivity": {"method": "Calculated by the harmonic theory of Allen and Feldman, in r²SCAN+rVV10 without spin, by our plane-wave PAW DFT code. That relaxed the cell's atoms again at its volume, to 0.003 eV/Å, and found its force constants by perturbation theory, at 500 eV and the k-point (¼, ¼, ¼). They were interpolated to 4×4×4 wavevectors. The long-ranged forces of the Born charges are left out in this cell, where the filled and empty levels at that k-point, which may be a defect's, lie within 0.5 eV, and the levels there are smeared by 0.05 eV. A mode's diffusivity sums its couplings to the others by the heat flux, and we gave that sum's delta function a Gaussian's standard deviation of 1.7 meV, which is four spacings of the lower half of the modes. The modes have Bose–Einstein statistics, and the structure is frozen at every temperature. Anharmonicity, the long free paths of sound waves, any electrons' heat and a film's interfaces are left out.", "known_error": "It failed its check, and can read far too low. For 17 films of silicon nitride, silicon and carbon at room temperature, it gave a median 0.7 of the measured value, and 0.4 to 1.0 for eight in ten. It told them apart no better than one constant does. Hydrogenated silicon came out at a third of the measured value, and a bulk diamond-like carbon at under a tenth. Three carbon films read 0.8 to 1.5 at room temperature, and 0.4 to 0.9 at 100 K.", "cautions": ["Some of these results are doubtful; see the notes after them."], "at_300_k_w_per_m_k": 1.3, "along_x_y_and_z_at_300_k_w_per_m_k": [1.21, 1.34, 1.35], "by_temperature_w_per_m_k": {"100 K": 0.537, "150 K": 0.844, "200 K": 1.06, "250 K": 1.2, "300 K": 1.3, "400 K": 1.42, "500 K": 1.49, "600 K": 1.52}, "notes_on_the_results": {"cautions": ["In this cell, halving or doubling the Gaussian changes the value at 300 K by 14%.", "In this cell, halving or doubling the Gaussian changes the value at 100 K by 27%."]}}, "run_times": ["r²SCAN+rVV10 relaxation, perturbation theory and Allen–Feldman sums in our DFT code (100 atoms): 481 s on 16 vCPUs (AMD EPYC)."]}